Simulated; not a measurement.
{"formula": "Mg2SnS4", "space_group": "P4_122", "property": "elastic stiffness", "method": {"name": "r²SCAN, from the stresses under strains of about 1% with the atoms relaxed, at 0 K", "program": "dft", "known_error": "In our tests of r²SCAN on semiconductors and insulators without moments, the bulk modulus was typically 6% from the measured one (167 crystals), and the shear modulus 4%, mostly too high (57)."}, "notes": ["The constants are the independent ones, in Voigt's notation, with x along a and y in the plane of a and b.", "The first three moduli are a polycrystal's, as Hill's means of Reuss's and Voigt's bounds, and they give the sound speeds and the Debye temperature. The hydrostatic bulk modulus is a single crystal's, in the limit of zero pressure. The minimum conductivity is Cahill's estimate of what vibrations alone would carry in the same solid fully disordered, at high temperature, and isn't the crystal's.", "An elastically stable crystal can still have unstable vibrations.", "The values leave out spin–orbit coupling.", "The remaining notes are on the crystal's structure and ground state.", "The gap in r²SCAN is typically 20 to 30% too narrow, by our tests."], "values": {"bulk_modulus_GPa": 68.5, "shear_modulus_GPa": 28.7, "young_modulus_GPa": 75.5, "poisson_ratio": 0.32, "elastically_stable": true, "elastic_constants_GPa": {"C11": 116, "C12": 32.2, "C13": 57.9, "C33": 88.2, "C44": 42.4, "C66": 16.6}, "density_g_per_cm3": 3.25, "hydrostatic_bulk_modulus_GPa": 68.5, "bulk_modulus_bounds_GPa": [68.5, 68.5], "shear_modulus_bounds_GPa": [25.6, 31.8], "universal_anisotropy_index": 1.2, "bulk_over_shear_modulus": 2.39, "young_moduli_along_x_y_z_GPa": [78.0, 78.0, 43.1], "linear_compressibilities_along_x_y_z_per_TPa": [4.73, 4.73, 5.12], "longitudinal_sound_speed_km_per_s": 5.73, "transverse_sound_speed_km_per_s": 2.97, "mean_sound_speed_km_per_s": 3.33, "debye_temperature_K": 356, "minimum_lattice_thermal_conductivity_W_per_m_K": 0.84}, "measured": ["Measured on Mg2SnS4 (orthorhombic, Pnma): density 3.237 g/cm³ (single crystal, calculated from X-ray cell)."], "structure": {"cell": {"a": 7.545, "c": 10.619}, "sites": [["Mg", "4a", 0, 0.2401, 0], ["Mg", "4c", 0.2529, 0.2529, 0.375], ["Sn", "4b", 0.5, 0.236, 0], ["S", "8d", 0.0136, 0.252, 0.7554], ["S", "8d", 0.253, 0.4789, 0.9913]], "relaxed_in": "r²SCAN", "starting_structure": "a calculated one from the Alexandria database"}, "ground_state": {"method": "r²SCAN", "program": "dft", "energy_above_hull_meV_per_atom": 12, "magnetic_order": "none"}, "run_times": {"this_property": ["r²SCAN relaxation in a fixed cell for the elastic constants, 5 runs (28 atoms, 36 k-points): from 14 s (3 steps) to 41 s (5 steps) on 16 vCPUs, summing to 2.1 min."]}}